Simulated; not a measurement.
{"formula": "RuGa", "space_group": "Pm-3m", "property": "relaxed structure and ground state", "method": {"name": "vdW-DF2", "program": "VASP 6.6.1", "in_general": "The crystal is relaxed with density functional theory in VASP, a plane-wave PAW code, using vdW-DF2, a nonlocal van der Waals functional, with spin. DFT starts from a learned potential's guess (PET-MAD or PET-OMat) where that lies near the starting structure, and from the starting structure too where the guess goes far. A few collinear magnetic orders are tried wherever a moment survives, and the relaxation keeps the starting symmetry unless such an order lowers it. All this is at 0 K, for perfectly ordered crystals, without zero-point energy, spin–orbit coupling or a Hubbard U. VASP gives the energies, forces and stresses, and our own optimiser moves the atoms and the cell, with the stress corrected for the finite cutoff."}, "structure": {"cell": {"a": 3.115}, "sites": [["Ru", "1a", 0, 0, 0], ["Ga", "1b", 0.5, 0.5, 0.5]], "relaxed_in": "vdW-DF2", "starting_structure": "a measured one from the Crystallography Open Database", "before_relaxation": {"space_group": "Pm-3m", "cell": {"a": 3.01}, "sites": [["Ru", "1a", 0, 0, 0], ["Ga", "1b", 0.5, 0.5, 0.5]]}}, "values": {"volume_Å3_per_atom": 15.11, "density_g_per_cm3": 9.38, "formation_energy_eV_per_atom": -0.066, "band_gap_eV": 0.0, "magnetic_order": "none"}, "measured": ["Measured at an unlisted temperature: a = 3.010 Å (Monatshefte für Chemie 94, 838, 1963; COD 1523920). The relaxed volume is 10.8% larger."], "notes_on_the_results": {"notes": ["Relaxed RuGa: space group Pm-3m, 2 atoms in the primitive cell, 15.11 Å³ per atom, 9.38 g/cm³", "Neighbours: Ru has 8 Ga at 2.70 Å and 6 Ru at 3.12 Å. Ga has 8 Ru at 2.70 Å and 6 Ga at 3.12 Å.", "Formation energy: −0.066 eV per atom, from hcp Ru (space group P6_3/mmc) and α-Ga (space group Cmce).", "Magnetism: no moments. No lower state came from starting with parallel or opposed spins.", "Band gap (vdW-DF2): none, so it is a metal. The density of states at the Fermi level, averaged over about 0.1 eV, is 1.16 per eV per atom."]}, "run_times": {"this_calculation": ["VASP, vdW-DF2 single point, 8 runs (light settings): from 15 s (2 atoms, 1,372 k-points) to 63 s (4 atoms, 864 k-points, spin-polarised) on 16 vCPUs, summing to 4.1 min.", "The learned potential PET-OMat, finite-difference Hessian to precondition DFT's relaxation, 2 runs (2 atoms): 9 to 10 s each on 4 vCPUs (AMD EPYC).", "VASP, vdW-DF2 relaxation, 2 runs (2 atoms, 3 steps): 50 s (3,456 k-points) and 52 s (1,458 k-points) on 16 vCPUs (AMD EPYC).", "VASP, vdW-DF2 single point with band energies (2 atoms, 1,458 k-points, bands at 140 k-points): 31 s on 16 vCPUs (AMD EPYC).", "Together these used 1.7 vCPU-hours."]}}